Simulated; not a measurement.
{"formula": "C8H6ClN3O2S4", "space_group": "P-1", "property": "electric field gradients and quadrupole couplings", "method": {"name": "r²SCAN+rVV10", "program": "dft", "known_error": "In our tests on 74 crystals, 83 quadrupole couplings of various elements lay typically 10% from the measured ones, and within 25% four times in five, though small ones can be far off."}, "notes": ["The gradients are for atoms at rest. Vzz is the tensor's principal value of largest size. A coupling is the size of eQVzz/h, for the isotope's tabulated quadrupole moment Q (Stone, IAEA, INDC(NDS)-0833, 2021). A site's number counts its element's sites in the structure's order.", "Our tests had no ²H, and no ¹⁴N in a molecule. Where water or a CH₃, NH₃ or NH₄ group turns, a measured coupling is an average, and can be far smaller."], "caution": "Some of these results are doubtful; see the notes after them.", "values": {"sites": {"C1": {"Vzz_1e21_V_per_m2": -3.3, "asymmetry": 0.05}, "C2": {"Vzz_1e21_V_per_m2": 1.14, "asymmetry": 0.09}, "C3": {"Vzz_1e21_V_per_m2": 0.58, "asymmetry": 0.48}, "C4": {"Vzz_1e21_V_per_m2": 1.41, "asymmetry": 0.94}, "C5": {"Vzz_1e21_V_per_m2": 2.18, "asymmetry": 0.05}, "C6": {"Vzz_1e21_V_per_m2": -2.05, "asymmetry": 0.58}, "C7": {"Vzz_1e21_V_per_m2": -2.54, "asymmetry": 0.87}, "C8": {"Vzz_1e21_V_per_m2": 2.24, "asymmetry": 0.11}, "H1": {"Vzz_1e21_V_per_m2": 2.76, "asymmetry": 0.04, "isotope": "2H", "quadrupole_coupling_size_MHz": 0.191, "highest_NQR_line_MHz": 0.145}, "H2": {"Vzz_1e21_V_per_m2": 2.76, "asymmetry": 0.03, "isotope": "2H", "quadrupole_coupling_size_MHz": 0.191, "highest_NQR_line_MHz": 0.145}, "H3": {"Vzz_1e21_V_per_m2": 2.76, "asymmetry": 0.04, "isotope": "2H", "quadrupole_coupling_size_MHz": 0.191, "highest_NQR_line_MHz": 0.145}, "H4": {"Vzz_1e21_V_per_m2": 2.77, "asymmetry": 0.03, "isotope": "2H", "quadrupole_coupling_size_MHz": 0.192, "highest_NQR_line_MHz": 0.145}, "H5": {"Vzz_1e21_V_per_m2": 2.75, "asymmetry": 0.03, "isotope": "2H", "quadrupole_coupling_size_MHz": 0.19, "highest_NQR_line_MHz": 0.144}, "H6": {"Vzz_1e21_V_per_m2": 2.73, "asymmetry": 0.04, "isotope": "2H", "quadrupole_coupling_size_MHz": 0.189, "highest_NQR_line_MHz": 0.144}, "O1": {"Vzz_1e21_V_per_m2": -12.0, "asymmetry": 0.35, "isotope": "17O", "quadrupole_coupling_size_MHz": 7.43, "highest_NQR_line_MHz": 2.18}, "O2": {"Vzz_1e21_V_per_m2": 16.3, "asymmetry": 0.12, "isotope": "17O", "quadrupole_coupling_size_MHz": 10.1, "highest_NQR_line_MHz": 3.03}, "N1": {"Vzz_1e21_V_per_m2": -8.2, "asymmetry": 0.26, "isotope": "14N", "quadrupole_coupling_size_MHz": 4.06, "highest_NQR_line_MHz": 3.3}, "N2": {"Vzz_1e21_V_per_m2": -8.87, "asymmetry": 0.14, "isotope": "14N", "quadrupole_coupling_size_MHz": 4.38, "highest_NQR_line_MHz": 3.44}, "N3": {"Vzz_1e21_V_per_m2": -8.39, "asymmetry": 0.08, "isotope": "14N", "quadrupole_coupling_size_MHz": 4.15, "highest_NQR_line_MHz": 3.19}, "S1": {"Vzz_1e21_V_per_m2": 15.2, "asymmetry": 0.92, "isotope": "33S", "quadrupole_coupling_size_MHz": 25.5, "highest_NQR_line_MHz": 14.4}, "S2": {"Vzz_1e21_V_per_m2": 16.0, "asymmetry": 0.73, "isotope": "33S", "quadrupole_coupling_size_MHz": 26.8, "highest_NQR_line_MHz": 14.6}, "S3": {"Vzz_1e21_V_per_m2": 21.9, "asymmetry": 0.82, "isotope": "33S", "quadrupole_coupling_size_MHz": 36.8, "highest_NQR_line_MHz": 20.4}, "S4": {"Vzz_1e21_V_per_m2": -19.8, "asymmetry": 0.34, "isotope": "33S", "quadrupole_coupling_size_MHz": 33.2, "highest_NQR_line_MHz": 16.9}, "Cl": {"Vzz_1e21_V_per_m2": 37.6, "asymmetry": 0.23, "Vzz_axis": "towards a neighbouring C", "isotope": "35Cl", "quadrupole_coupling_size_MHz": 74.4, "highest_NQR_line_MHz": 37.5}}}, "structure": {"cell": {"a": 8.06, "b": 9.029, "c": 9.727, "alpha": 112.28, "beta": 95.73, "gamma": 100.8}, "sites": [["C", "2i", 0.015, 0.2409, 0.1983], ["C", "2i", 0.0772, 0.6962, 0.8885], ["C", "2i", 0.1961, 0.5178, 0.9376], ["C", "2i", 0.2126, 0.224, 0.7751], ["C", "2i", 0.2384, 0.6235, 0.5268], ["C", "2i", 0.2463, 0.37, 0.9132], ["C", "2i", 0.2514, 0.6527, 0.086], ["C", "2i", 0.4715, 0.1514, 0.4366], ["H", "2i", 0.1705, 0.5287, 0.5587], ["H", "2i", 0.1794, 0.728, 0.5559], ["H", "2i", 0.2438, 0.5725, 0.4066], ["H", "2i", 0.3368, 0.095, 0.3839], ["H", "2i", 0.4497, 0.9379, 0.5939], ["H", "2i", 0.4855, 0.2124, 0.5591], ["O", "2i", 0.3411, 0.6542, 0.1963], ["O", "2i", 0.4379, 0.7912, 0.7959], ["N", "2i", 0.0906, 0.1867, 0.2676], ["N", "2i", 0.0999, 0.547, 0.8325], ["N", "2i", 0.266, 0.0958, 0.7726], ["S", "2i", 0.1692, 0.8204, 0.0787], ["S", "2i", 0.365, 0.3513, 0.0604], ["S", "2i", 0.3709, 0.1109, 0.9298], ["S", "2i", 0.4537, 0.6961, 0.6334], ["Cl", "2i", 0.106, 0.2118, 0.6084]], "relaxed_in": "r²SCAN+rVV10", "starting_structure": "a measured one from the Crystallography Open Database"}, "ground_state": {"method": "r²SCAN+rVV10", "program": "dft", "energy_above_hull_meV_per_atom": 363, "magnetic_order": "none"}, "notes_on_the_results": {"notes": ["By Löwdin's projections, Cl's p orbital along the axis of Vzz holds 1.23 electrons, and the two across it 1.92 each on average. These counts move charge from anions to cations, so they compare only between sites with like neighbours, and to about 0.03 electron. In our tests such counts followed large changes of a gradient, but not always those of about 10%.", "Where the asymmetry is near 1, Vzz's sign and axis say little.", "The remaining notes are on the crystal's structure and ground state.", "Its volume ends 5% smaller than in the measured structure from which it began. The calculation leaves out thermal and zero-point expansion.", "In our tests on crystals of molecules, so narrow a gap in r²SCAN+rVV10 was typically 25 to 40% narrower than HSE06's, which may itself be too narrow."]}, "run_times": {"this_property": ["r²SCAN+rVV10 single point with electric field gradients (48 atoms, 80 k-points): 50 s on 16 vCPUs (Intel Xeon).", "r²SCAN+rVV10 single point (48 atoms, 80 k-points): 65 s on 16 vCPUs (Intel Xeon).", "Together these used 31 vCPU-minutes."]}}